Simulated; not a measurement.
{"formula": "Y5Cu2Ag", "space_group": "I4/mcm", "property": "plasma frequency and Fermi velocity", "method": {"name": "r²SCAN", "program": "The DFT code and BoltzTraP2 26.3.1", "known_error": "In our tests on 28 metals, its plasma frequencies missed the measured ones by 13% in the median and were mostly too high, most of all in the magnets Fe and FeSn, at 1.7 and 2.6 times the measured."}, "notes": ["BoltzTraP2 interpolated the bands from 2601 irreducible k-points. The sums over the Fermi surface are at 300 K, without spin–orbit coupling. The plasma frequency is Drude's, unscreened. All electrons are taken to have one mean free path λ, which isn't calculated. Correlations that make electrons heavier are left out.", "These are the figures of the magnetic order that is given, and can change much with that order."], "caution": "The crystal's structure or ground state is in some doubt; see the notes after the results.", "structure": {"cell": {"a": 7.883, "c": 12.805}, "sites": [["Y", "4c", 0, 0, 0], ["Y", "16l", 0.1601, 0.6601, 0.1406], ["Cu", "8h", 0.3743, 0.8743, 0], ["Ag", "4a", 0, 0, 0.25]], "relaxed_in": "r²SCAN", "starting_structure": "a calculated one from the Alexandria database"}, "values": {"plasma_frequency_eV": 2.08, "rms_fermi_velocity_1e5_m_per_s": 2.15, "resistivity_times_mean_free_path_1e-16_ohm_m2": 26.7, "lowest_plasma_frequency_eV": 2.0, "highest_plasma_frequency_eV": 2.12, "resistivity_times_mean_free_path_along_best_axis_1e-16_ohm_m2": 25.7, "resistivity_times_mean_free_path_along_worst_axis_1e-16_ohm_m2": 29.0, "spin_polarisation_of_current_percent": -22}, "ground_state": {"method": "r²SCAN", "program": "dft", "energy_above_hull_meV_per_atom": 40, "magnetic_order": "ferromagnetic"}, "notes_on_the_results": {"notes": ["The plasma frequency is 2.12 eV in the ab plane and 2.00 along c, with a root mean square of 2.08.", "The resistivity times λ is 25.7 × 10⁻¹⁶ Ω m² in the ab plane and 29.0 along c, with a harmonic mean of 26.7.", "The mean plasma frequency is 1.30 eV for the majority spin and 1.62 eV for the minority spin, which add in squares. In these sums the two spins have 0.45 and 0.44 states per eV and atom, with root-mean-square velocities of 1.89 and 2.38 × 10⁵ m/s. With one relaxation time, the current's spin polarisation is 22%, in favour of the minority spin.", "The remaining notes are on the crystal's structure and ground state.", "DFT often gives a metal weak moments that the real one lacks, so this one's may not be real."]}, "run_times": {"this_property": ["r²SCAN single point with band energies, 19 runs (16 atoms, 245 k-points, spin-polarised): from 39 s (bands at 27 k-points) to 2.4 min (bands at 320 k-points) on 16 vCPUs (AMD EPYC), summing to 33 min.", "BoltzTraP2, band interpolation and Boltzmann transport, 6 runs (16 atoms): from 6 s (23 bands, 27 irreducible k-points) to 62 s (25 bands, 2,601 irreducible k-points) on 4 vCPUs (AMD EPYC), summing to 99 s.", "Together these used 8.9 vCPU-hours."]}}